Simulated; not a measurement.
{"defect": "a vacancy of O", "passivant": "Cl", "place": "0.3 Å into the amorphous InGa₃Zn₂O₈ from interface 1, amorphous InGa₃Zn₂O₈ under amorphous Al₂O₃", "stack": "amorphous Al₂O₃ on amorphous InGa₃Zn₂O₈", "series": ["the passivants of one O vacancy (at O216, a vacancy of O) in a stack of amorphous Al₂O₃ on amorphous InGa₃Zn₂O₈, by the passivant", "Cl, at the vacancy that O216 leaves in a stack of amorphous Al₂O₃ on amorphous InGa₃Zn₂O₈, and in stacks made from the same glass, by the channel's share of In among In and Ga"], "model": "The clean cell has 270 atoms and is 11.0 × 11.0 Å in the plane. It repeats 14 Å of amorphous InGa₃Zn₂O₈ and 11 Å of amorphous Al₂O₃, with no vacuum. The periodic stack has 14 Å of amorphous InGa₃Zn₂O₈ and 11 Å of amorphous Al₂O₃, with two abrupt interfaces and no hydrogen. Both glasses were melted and quenched together, with walls to keep their cations from mixing, on the learned potential NEP89, and then annealed on the learned potential PET-MAD, while a restraint kept the layers from polarising along the normal. This one was chosen from 8 that r²SCAN relaxed, by their energies, gaps, built-in fields and odd coordinations. It was quenched as InGaZnO₄, and Ga then replaced half of the In, evenly in depth and on the sites with fewer neighbours. r²SCAN aged it by keeping whichever of 1022 local disturbances lowered it, and relaxed its atoms and its period at a fixed area. The glass rearranged on that replacement, with atoms moving by up to 2.2 Å, so a site may have other neighbours than in the InGaZnO₄ stack. It is one model of many possible local structures.", "method": "Plane-wave PAW DFT in our DFT code, with waves that fade out about a cutoff of 510 eV and end at 561, the one k-point (¼, ¼, ¼) and 0.01 eV of Gaussian smearing. The meta-GGA r²SCAN and the screened hybrid HSE06 each relaxed all the atoms, at a fixed lattice. The learned potential PET-MAD, which knows no charge, relaxed 56 starts of the bare defect and 48 with the passivant, and proposed their forms. Rough neutral single points, and then the relaxed states' orbitals, suggested which charges could be stable with the Fermi level between about 0.0 and 4.5 eV on HSE06's scale below. No charge past ±4 was tried, nor past ±2 in a cell that differs from the clean one only by an O atom or an added H. r²SCAN relaxed the likeliest forms, and any that were built by rule, with the charge +2, +1 or 0 when bare and +1 or 0 with the passivant. In each charge that the bare defect or the passivated one held, it also relaxed any new form among the lowest two that another learned potential found from those forms and 32 or more distortions. For the bare and the passivated defect that search had two rounds, whose starts and forms are counted together, repeats included. The second had more and other distortions, and handed up to twice as many forms to r²SCAN. HSE06 relaxed the lowest of them, and further starts. Each charge's lowest state was then solved again with a free spin and a search for lower electronic states. A charge counts only if it stays at the defect, and its periodic images are removed by this study's own solution of Komsa and Pasquarello's model for layered dielectrics. The single points are only of the charges that HSE06 holds. So small a cell can't show a shallow level. A layer's band edges are calculated apart, in the same functional on a k-mesh, and lined up by the potential at its inner atoms. They are the bulk material's, and lack a thin layer's confinement, though a monolayer's are those of the lone sheet. A crystal's have r²SCAN's shift from spin–orbit coupling, which nothing else has, and a glass's lie in the tails of its bands. No energy has vibrations or temperature.", "known_errors": "Against 10 measured activation energies of H₂'s reaction with dangling bonds and of the H's loss, with zero-point terms, HSE06 was 0.35 eV off on average (16% of their size). That missed our marks, but beat predicting no change between like cases. The others' mean misses were: HISS 0.36 eV (17%), r²SCAN 0.39 eV (18%). At the Si and Ge of a channel, its barriers counted from H₂ in the gas were on average 0.33 eV too low (21%), and its energies to free an H atom 0.48 eV too high (18%). Some of the measured barriers count from H₂ dissolved in the oxide, which could move that first error by 0.1 eV (6%) either way. Those are all in Si, SiGe, SiC or SiO₂, and no other material's, passivant's or step's energy was checked. r²SCAN's anharmonic X–H stretches were on average 2.6% from 12 measured ones, some of them on free surfaces. That failed our check, as it did no better between like cases than predicting no change. Against 10 measured levels of dangling bonds at Si and SiC under SiO₂, HSE06 was 0.58 eV off on average (28% of the gap). That failed our check, as it did no better between like cases than predicting no change. On Si its +1/0 levels were on average 0.31 eV too low (28%), and its 0/−1 levels 0.13 eV too high (12%). On SiC those of a C adatom over a second-layer C, which may not be the measured centre, were 2.01 eV too high (62%). Against 46 measured levels of main-group defects in bulk crystals, placed in the middle of such stacks' channels, HSE06 gave a value for 43, and was 0.13 eV off on average (7% of the gap). That missed our marks, but beat predicting no change between like cases. Against 24 measured levels of transition metals placed likewise, HSE06 was 0.18 eV off on average (13% of the gap). That passed our check. Against 9 measured levels in insulators, which are less surely assigned, HSE06 gave a value for 7, and was 0.54 eV off on average (8% of the insulator's calculated gap), mostly too low. That missed our marks, but beat predicting no change between like cases. Against 36 measured valence offsets at insulators, HSE06 was 0.73 eV off on average (36% of their size), mostly too low. That missed our marks, but beat predicting no change between like cases. HSE06's isotropic hyperfine couplings were a median of 22% from 9 measured ones. That missed our marks, but beat predicting no change between like cases. A 4×4 k-mesh moved r²SCAN's formation energies of seven defects by up to 0.03 eV (about 1%) in a stack on Si that is 12 Å wide, and a Si vacancy's by 0.18 eV (about 5%) in one of 11 Å. The search for forms had one round unless the method says two, and it can miss a lower one, above all in a glass. After one round, a harder search put some charge over 0.1 eV lower in r²SCAN in 18 of 70 random defects, by 0.55 eV on average (19% of those formation energies) and up to 1.3. After two, a third round did so in 8 of 50 others, by 0.47 eV on average (23% of those formation energies) and up to 1.0. A state with fewer than two unpaired electrons had our DFT code's light search for lower electronic states, and its standard one lowered none of 180 such states. In 139 defects, VASP's r²SCAN levels on the same structures differed by 0.02 eV on average (0.8% of the first layer's HSE06 gap). In 73 cases drawn at random, a wider search from another seed found a passivated form over 0.1 eV lower in r²SCAN for 21, by up to 3.44 eV (74% of its binding energy). In 69 cases, VASP's r²SCAN binding energy on the same structures differed by 0.03 eV on average (0.5%).", "notes": ["In HSE06 the valence band of amorphous Al₂O₃ reaches into the gap of amorphous InGa₃Zn₂O₈, to 0.26 eV, so a level or a Fermi level under that lies in that band.", "Bare: In charge +2 the atoms ended in different forms in HSE06 and r²SCAN, so part of their difference is one of structure.", "Bare: In HSE06's charge +2 the stack has rebonded well beyond the defect, and an atom over 5 Å away has moved by over 1 Å. Its energy and levels include that rearrangement.", "Bare: No vacancy was annealed. An ionic glass can close up around an ionised one, so charge +2 may reach lower forms, which would raise its levels. In two bulk cells of amorphous IGZO, anneals gained 0.5 to 0.9 eV, though much of that may have been the glass's own ageing.", "Bare: A level within about 1 eV of an edge of amorphous InGa₃Zn₂O₈ may be that of a carrier which the glass traps by itself, beside the defect.", "Bare: At a level outside the gap of amorphous InGa₃Zn₂O₈, one of the two charges would in time give its carrier to those bands. It stays at the defect here, since this thin cell's gap is wider or its own atoms hold it.", "With the passivant: Other charges were tried only in r²SCAN, which gave none that HSE06 took up. This cell can't show a shallow level.", "Bare: In HSE06's charge +2 the atoms that have moved or rebonded reach nearly or right across the cell, so that form may need its own periodic images. "], "conventions": "Edges, levels and orbitals count from each functional's own valence edge of amorphous InGa₃Zn₂O₈, where that layer comes nearest to the bare defect. A built-in field makes that edge vary with depth, which moves any energy that changes the charge. A binding energy is what it takes to remove the passivant, and a reaction energy is negative where passivation gives energy off. An energy at an edge or at mid-gap has the Fermi level there in amorphous InGa₃Zn₂O₈, and each defect in its lowest held charge. Atoms keep their numbers in the clean stack, added ones follow those, and z runs across the layers. Each near atom is at its periodic image nearest the defect, so a bond may cross the cell's edge. An IAO charge is an atom's charge in our DFT code's intrinsic atomic orbitals.", "band_edges_eV": {"HSE06": {"amorphous InGa₃Zn₂O₈": {"valence": 0.0, "conduction": 2.86}, "amorphous Al₂O₃": {"valence": 0.26, "conduction": 5.7}}, "HISS": {"amorphous InGa₃Zn₂O₈": {"valence": 0.0, "conduction": 3.81}, "amorphous Al₂O₃": {"valence": 0.2, "conduction": 6.7}}, "TASK": {"amorphous InGa₃Zn₂O₈": {"valence": 0.0, "conduction": 2.71}, "amorphous Al₂O₃": {"valence": 0.15, "conduction": 6.27}}, "r²SCAN": {"amorphous InGa₃Zn₂O₈": {"valence": 0.0, "conduction": 1.71}, "amorphous Al₂O₃": {"valence": 0.19, "conduction": 4.57}}}, "binding_energy_eV": {"against a free Cl atom": {"with both in charge +1": {"HSE06": 3.24, "HISS": 3.33, "r²SCAN": 3.49}, "at the valence edge": {"HSE06": -0.45, "HISS": -1.11}, "at mid-gap": {"HSE06": 0.98, "HISS": 0.79}, "at the conduction edge": {"HSE06": 2.41, "HISS": 2.2}}}, "reaction_energy_at_mid-gap_eV": {"exchanging atoms with Cl₂ molecules": {"HSE06": 0.33, "HISS": 0.41}, "from HCl, giving off 1/2 H₂": {"HSE06": 1.31, "HISS": 1.43}}, "effect on the gap of amorphous InGa₃Zn₂O₈": {"bare, it has the charge +2 across the gap, as a fixed charge or an ionised donor; with the passivant, it has the charge +1 across the gap, as a fixed charge or an ionised donor": ["HSE06", "r²SCAN"], "bare, it has a deep level in the gap; with the passivant, it has the charge +1 across the gap, as a fixed charge or an ionised donor": ["HISS"]}, "lowest_held_charges_as_the_Fermi_level_rises_through_that_gap": {"bare": {"HSE06": ["+2"], "HISS": ["+2", "0"], "TASK": ["+2", "0"], "r²SCAN": ["+2"]}, "passivated": {"HSE06": ["+1"], "HISS": ["+1"], "r²SCAN": ["+1"]}}, "charge_transition_levels_eV": {"bare": {"+2/+1, which are never the lowest together in HSE06": {"HSE06": 3.7, "HISS": 4.44, "TASK": 2.38}, "+2/0": {"HSE06": 2.92, "HISS": 3.56, "TASK": 1.86, "r²SCAN": 1.72}, "+1/0, which are never the lowest together in HSE06": {"HSE06": 2.14, "HISS": 2.69, "TASK": 1.34, "r²SCAN": 1.24}}, "passivated": "No deep level was found."}, "agreement_of_the_functionals": {"spread_of_the_binding_energy_at_mid-gap": "1.36 eV, or 139% of HSE06's binding energy", "all_give_the_reaction_with_the_elements_one_sign": false, "all_give_one_effect_on_the_gap": false}, "bare_at_mid-gap_in_HSE06": [{"charge": "+2", "net_spin_moment_mu_B": 0, "atoms": [{"atom": "Ga11", "bonds_angstrom": {"O193": 1.808, "O106": 1.824, "O264": 1.882, "O101": 1.891}, "bond_angles_degrees": [84.6, 103.1, 104.1, 118.6, 119.8, 122.8], "iao_charge": 1.12, "iao_charge_in_the_clean_stack": 1.08}, {"atom": "Al179", "bonds_angstrom": {"O112": 1.742, "O134": 1.763, "O62": 1.783, "O106": 1.81}, "bond_angles_degrees": [95.7, 97.0, 101.4, 108.5, 110.5, 141.2], "iao_charge_in_the_clean_stack": 1.27}, {"atom": "Zn47", "bonds_angstrom": {"O246": 1.822, "O240": 1.885, "O204": 1.99}, "bond_angles_degrees": [80.6, 114.1, 158.7], "iao_charge": 1.53, "iao_charge_in_the_clean_stack": 1.55}, {"atom": "Ga6", "bonds_angstrom": {"O75": 1.835, "O266": 1.85, "O224": 1.877, "O85": 1.914}, "bond_angles_degrees": [92.7, 93.2, 97.7, 107.9, 125.2, 144.4], "iao_charge": 1.07, "iao_charge_in_the_clean_stack": 1.05}, {"atom": "O258", "bonds_angstrom": {"Zn50": 1.912, "Zn41": 1.953, "In23": 2.042}, "bond_angles_degrees": [102.9, 105.4, 125.4], "iao_charge": -1.1, "iao_charge_in_the_clean_stack": -1.04}, {"atom": "Ga14", "bonds_angstrom": {"O264": 1.822, "O84": 1.827, "O260": 1.933, "O115": 1.95}, "bond_angles_degrees": [86.0, 106.0, 108.6, 112.8, 116.5, 120.5], "iao_charge": 1.16, "iao_charge_in_the_clean_stack": 1.12}, {"atom": "O138", "bonds_angstrom": {"Al192": 1.835, "Ga3": 1.838, "Zn59": 2.062}, "bond_angles_degrees": [108.5, 120.2, 120.4], "iao_charge": -0.95, "iao_charge_in_the_clean_stack": -0.92}, {"atom": "Ga25", "bonds_angstrom": {"O117": 1.863, "O122": 1.87, "O225": 1.907, "O229": 1.917}, "bond_angles_degrees": [88.1, 90.0, 94.4, 113.3, 131.5, 143.9], "iao_charge": 1.17, "iao_charge_in_the_clean_stack": 1.15}], "distances_across_the_defect_angstrom": {"Ga11–Al179": 3.52, "Ga11–Zn47": 3.92, "Al179–Zn47": 4.94}, "new_bonds_angstrom": {"Ga11–O264": 1.88, "Ga14–O115": 1.95, "Zn47–O204": 1.99, "O97–Al187": 1.96, "O98–Al182": 2.0, "O138–Al192": 1.83, "Al150–O236": 1.9, "Al157–O230": 2.07, "Al178–O199": 1.92}, "broken_bonds_angstrom": {"Ga6–O258": 2.7, "Ga14–O138": 3.62, "Ga25–O106": 3.2, "Zn47–O226": 2.61, "O98–Al192": 2.64, "Al150–O199": 2.97, "Al180–O230": 2.57, "Al187–O249": 2.49}, "largest_move_of_a_host_atom_angstrom": {"within 5 Å": 1.33, "beyond": 1.08}, "included_correction_for_periodic_images_eV": 0.19}], "passivated_in_HSE06": [{"charge": "+1", "net_spin_moment_mu_B": 0, "atoms": [{"atom": "Cl271", "bonds_angstrom": {"Zn47": 2.358, "Al179": 2.516, "Ga11": 2.52}, "bond_angles_degrees": [81.9, 110.7, 144.7], "iao_charge": -0.31}, {"atom": "Zn47", "bonds_angstrom": {"O246": 1.923, "O240": 1.982, "O204": 2.124, "Cl271": 2.358}, "bond_angles_degrees": [73.4, 83.9, 104.8, 106.2, 143.5, 166.2], "iao_charge": 1.52, "iao_charge_in_the_clean_stack": 1.55}, {"atom": "O226", "bonds_angstrom": {"Al192": 1.786, "Al180": 1.861, "Al153": 1.918}, "bond_angles_degrees": [95.9, 102.9, 130.0], "iao_charge": -0.94, "iao_charge_in_the_clean_stack": -0.97}], "new_bonds_angstrom": {"Ga11–O264": 2.09, "Ga11–Cl271": 2.52, "Zn47–O204": 2.12, "Zn47–Cl271": 2.36, "Al179–Cl271": 2.52}, "broken_bonds_angstrom": {"Zn47–O226": 2.33}, "largest_move_of_a_host_atom_angstrom": {"within 5 Å": 0.77, "beyond": 0.15}, "included_correction_for_periodic_images_eV": 0.07, "near_atoms_angstrom": {"Cl271": [0.0, 0.0, 0.0], "Zn47": [-2.27, 0.27, 0.58], "Al179": [2.37, 0.42, 0.72], "Ga11": [0.71, -2.4, 0.29], "O106": [2.34, -1.52, 0.56], "O246": [-2.4, 1.1, -1.15], "O112": [2.61, 0.83, -0.95], "O101": [-0.05, -2.27, 2.05], "O193": [-0.32, -2.85, -1.1], "O62": [1.86, 1.91, 1.63], "O226": [-1.49, 2.07, 1.85], "Al192": [0.2, 2.14, 2.42], "Ga3": [-1.26, 2.72, -1.32], "O215": [0.25, 0.47, 3.24], "Al164": [-0.82, -0.94, 3.04], "O240": [-2.35, -0.18, 2.51], "O138": [0.38, 3.37, -0.69], "O204": [-4.09, -0.77, 0.88], "Al153": [-3.09, 1.56, 2.79], "Al180": [-1.94, 3.87, 1.67]}}], "charges_tried_and_not_held_with_the_passivant": {"r²SCAN": {"0": "an electron lay in the stack's own empty states, wholly or in part"}}, "run_times": ["r²SCAN relaxation in our DFT code, 41 runs (269 to 270 atoms): 85 to 704 s each on 16 vCPUs (AMD EPYC, Intel Xeon).", "search of the defect's forms with the learned potential PET-MAD, 4 runs (269 to 270 atoms): 192 to 565 s each on 16 vCPUs (AMD EPYC, Intel Xeon).", "r²SCAN single point with a search for lower states in our DFT code, 6 runs (269 to 270 atoms): 136 to 736 s each on 16 vCPUs (AMD EPYC, Intel Xeon).", "r²SCAN rough single points on the proposed forms in our DFT code, 8 runs (269 to 270 atoms): 42 to 142 s each on 16 vCPUs (AMD EPYC).", "relaxations with a learned potential, and not DFT, 8 runs (269 to 270 atoms): 8 to 16 s each on one shared H100.", "HSE06 relaxation in our DFT code, 3 runs (269 to 270 atoms): 22 to 32 s each on one H200.", "HSE06 single point with a search for lower states in our DFT code (270 atoms): 588 s on 32 vCPUs (AMD EPYC).", "HSE06 relaxation in our DFT code, 2 runs (269 atoms): 460 to 507 s each on 16 vCPUs (AMD EPYC).", "HSE06 relaxation in our DFT code (269 atoms): 384 s on 32 vCPUs (AMD EPYC).", "HSE06 single point with a search for lower states in our DFT code, 4 runs (269 to 270 atoms): 34 to 73 s each on one H200.", "HISS single point with a search for lower states in our DFT code, 2 runs (269 atoms): 53 to 91 s each on one H200.", "HISS single point with a search for lower states in our DFT code (270 atoms): 559 s on 32 vCPUs (AMD EPYC).", "HISS single point with a search for lower states in our DFT code, 2 runs (269 to 270 atoms): 51 to 68 s each on one H100.", "TASK single point with a search for lower states in our DFT code, 4 runs (269 to 270 atoms): 122 to 648 s each on 16 vCPUs (AMD EPYC).", "HSE06 relaxation in our DFT code (270 atoms): 22 s on one H100."]}